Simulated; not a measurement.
{"formula": "SrTe", "space_group": "Fm-3m", "property": "relaxed structure and ground state", "method": {"name": "AM05", "program": "VASP 6.6.1", "in_general": "The crystal is relaxed with density functional theory in VASP, a plane-wave PAW code, using AM05, a GGA functional, with spin. DFT starts from a learned potential's guess (PET-MAD or PET-OMat) where that lies near the starting structure, and from the starting structure too where the guess goes far. A few collinear magnetic orders are tried wherever a moment survives, and the relaxation keeps the starting symmetry unless such an order lowers it. All this is at 0 K, for perfectly ordered crystals, without zero-point energy, spin–orbit coupling, a Hubbard U or long-range dispersion forces. VASP gives the energies, forces and stresses, and our own optimiser moves the atoms and the cell, with the stress corrected for the finite cutoff.", "caveats": ["Spin–orbit coupling, which is left out, may narrow this gap. In our tests on 257 tellurides, pooled over methods from PBE and r²SCAN to hybrids and G₀W₀, it took 0.2 eV off the gap in the median, and up to 0.6."]}, "structure": {"cell": {"a": 6.644}, "sites": [["Sr", "4a", 0, 0, 0], ["Te", "4b", 0.5, 0.5, 0.5]], "relaxed_in": "AM05", "starting_structure": "a calculated one from the Materials Project", "before_relaxation": {"space_group": "Fm-3m", "cell": {"a": 6.712}, "sites": [["Sr", "4a", 0, 0, 0], ["Te", "4b", 0.5, 0.5, 0.5]]}}, "values": {"volume_Å3_per_atom": 36.66, "density_g_per_cm3": 4.87, "formation_energy_eV_per_atom": -1.707, "band_gap_eV": 1.66, "least_direct_gap_eV": 2.41, "magnetic_order": "none"}, "notes_on_the_results": {"notes": ["Relaxed SrTe: space group Fm-3m, 2 atoms in the primitive cell, 36.66 Å³ per atom, 4.87 g/cm³", "Neighbours: Sr has 6 Te at 3.32 Å [SrTe₆ octahedron]. Te has 6 Sr at 3.32 Å.", "Formation energy: −1.707 eV per atom, from fcc Sr (space group Fm-3m) and trigonal Te (space group P3_121).", "Magnetism: no moments survive from a start with parallel spins.", "Band gap (AM05): 1.66 eV, indirect, from Γ to X. The least direct gap is 2.41 eV, at X. Spin–orbit coupling, which is left out, may narrow this gap. In our tests on 257 tellurides, pooled over methods from PBE and r²SCAN to hybrids and G₀W₀, it took 0.2 eV off the gap in the median, and up to 0.6."]}, "run_times": {"this_calculation": ["VASP, AM05 single point (2 atoms, 4×4×4 k-mesh, spin-polarised, light settings): 14 s on 16 vCPUs (AMD EPYC).", "The learned potential PET-OMat, finite-difference Hessian to precondition DFT's relaxation, 2 runs (2 atoms): 9 to 10 s each on 4 vCPUs (AMD EPYC).", "VASP, AM05 relaxation, 2 runs (2 atoms, 3 steps): 26 s (4×4×4 k-mesh) and 45 s (7×7×7 k-mesh) on 16 vCPUs (AMD EPYC).", "VASP, AM05 single point with band energies (2 atoms, 5×5×5 k-mesh, bands at 66 k-points): 24 s on 16 vCPUs (AMD EPYC).", "Together these used 30 vCPU-minutes."]}}